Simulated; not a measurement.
{"material": "Pm-3m TiTc(100) on Fm-3m VN(100)", "family": "joints between two conductors", "design": {"substrate": "VN", "film": "TiTc", "fit": 1}, "method": "One abrupt interface between two stoichiometric slabs in vacuum, at 0 K, with the film strained to the substrate. Indices are on the axes of each space group's standard setting. Each crystal was relaxed beforehand in r²SCAN+rVV10 in VASP. The learned potential PET-MAD ranked its faces and endings, and with D3 chose the arrangement, and but for magnetic metals and some other magnets set the film's thinning and inner displacements and each slab's far face, which DFT holds as they are. r²SCAN+rVV10 in our DFT code (PAW, 480 eV, dipole correction) relaxed up to 6 Å on each side of the interface, and the same atoms of each slab alone, for up to three pairs of endings. The values are those of the pair with the highest work of separation less the cost of its two cuts, which is the potential's less what the bare slabs gain in DFT.", "check_against_measurements": {"summary": "The works were compared with published values for 30 pairs. The 6 pairs of solid elements, whose values rest on estimated surface energies, were 0.27 J/m² off (root mean square), but the 24 of a metal on a carbide, nitride or boride, mostly measured as liquid drops and then raised by 28% (the median by which the solid metals' calculated surface energies exceed their liquids' measured surface tensions), were 1.3 J/m² too high on average, and their differences hardly beat predicting none (1.15 against 1.26 J/m²). The work functions of 41 faces, nearly all of elements, were 0.31 eV off, and 0.11 eV too low on average. Works between other compounds, and the distance, are unchecked. About a fifth of the library was added after this comparison: most of its magnets, ordered alloys and semimetals, every crystal of over 24 atoms, and those with Pr, Nd or a noble gas.", "properties": {"work of separation": {"bar": "missed, with an error in a change of 1.18 J/m², against a bar of 0.45 and 1.44 for predicting no change", "least_change_taken_as_resolved": "1.45 J/m²"}, "contact potential": {"bar": "missed, with an error in a change of 0.41 eV, against a bar of 0.30 and 0.82 for predicting no change", "least_change_taken_as_resolved": "0.45 eV"}}}, "warnings": ["VN is taken to have no magnetic order, and so has no spin here, whether or not r²SCAN would give it a moment.", "Nothing tests how far the two crystals would react in time, or whether this interface could be grown. Other faces, endings or oxygen contents can give very different values."], "substrate": {"formula": "VN", "space_group": "Fm-3m", "lattice_lengths_A": [4.099, 4.099, 4.099], "face": "(100)", "cells_in_the_ending": 1, "outer_planes_before_relaxing": "VN, VN at 2.0 Å", "on_the_relaxed_bare_face": "each element's outermost atom lies at a depth of 0.0 Å for N and 0.2 Å for V", "bare_work_function_eV": 3.77}, "film": {"formula": "TiTc", "space_group": "Pm-3m", "lattice_lengths_A": [3.088, 3.088, 3.088], "face": "(100)", "cells_in_the_ending": 1, "outer_planes_before_relaxing": "Tc, Ti at 1.5 Å", "on_the_relaxed_bare_face": "each element's outermost atom lies at a depth of 0.0 Å for Tc and 1.5 Å for Ti", "note": "The lattice lengths are the unstrained crystal's, and the bare levels the strained film's.", "bare_work_function_eV": 4.22}, "fit": "8 cells of TiTc(100) on 9 of VN(100), with [01-1] along [011], in 75.6 Å² and 172 atoms; the film is strained by −0.4% and −0.4% in the plane and +0.5% along its normal", "values": {"work_of_separation_J_per_m2": 3.09, "shortest_distance_across_A": 2.11, "contact_potential_eV": 0.45}, "standard_errors": {}, "definitions": {"work_of_separation_J_per_m2": "The energy to part the interface into two relaxed slabs, with the film still strained.", "shortest_distance_across_A": "The shortest distance between an atom of the substrate and one of the film.", "contact_potential_eV": "The film's work function less the substrate's, on the bare faces that join."}, "search": ["the learned potential PET-MAD, with D3's dispersion, relaxed 32 placings of 2 pairs of endings, and has a work of separation of 3.46 J/m² for this one", "VN ends, before relaxing and in one cell of its face, in VN, VN at 2.0 Å", "TiTc ends, before relaxing and in one cell of its face, in Tc, Ti at 1.5 Å"], "other_endings": ["in the same DFT with TiTc ending in Ti, Tc at 1.5 Å, which ranks 0.80 J/m² behind: contact potential −0.40 eV and work of separation 2.61 J/m², with a bare work function of 3.37 eV for TiTc and Ti–N nearest across (its joined cell's furthest atom, of V, moved 0.31 Å)"], "bonding": "shortest distance across 2.11 Å (Tc–N, the film's atom first); contacts within 1.17 times their covalent radii and 0.7 Å of both atoms' shortest: Tc–N 15.9 per nm² at 2.11–2.31 Å, Tc–V 21.2 per nm² at 2.37–2.65 Å", "structure": {"cell_A": [[8.696, 0.0, 0.0], [0.0, 8.696, 0.0], [0.0, 0.0, 36.0]], "symbols": "V N V N V N V N V N V N V N V N V N V N V N V N V N V N V N V N V N V N V N V N V N V N V N V N V N V N V N V N V N V N V N V N V N V N V N V N V N V N V N V N V N V N V N V N V N V N V N V N V N V N V N V N V N V N Ti Tc Ti Tc Ti Tc Ti Tc Ti Tc Ti Tc Ti Tc Ti Tc Ti Tc Ti Tc Ti Tc Ti Tc Ti Tc Ti Tc Ti Tc Ti Tc Ti Tc Ti Tc Ti Tc Ti Tc Ti Tc Ti Tc Ti Tc Ti Tc Ti Tc Ti Tc Ti Tc Ti Tc Ti Tc Ti Tc Ti Tc Ti Tc", "substrate_atoms": 108, "positions_from_the_learned_potential_A": [[1.45, 1.45, 6.82], [0.0, 2.9, 6.57], [0.0, 8.69, 8.62], [1.45, 1.45, 8.73], [1.45, 1.45, 10.77], [0.0, 0.0, 10.77], [8.53, 0.02, 12.75], [1.46, 1.45, 12.75], [1.48, 1.44, 14.92], [0.06, 8.68, 14.82], [8.64, 8.62, 16.85], [1.46, 1.46, 16.73], [1.45, 4.35, 6.82], [0.0, 5.8, 6.57], [0.0, 2.9, 8.62], [1.45, 4.35, 8.73], [1.45, 4.35, 10.77], [-0.0, 2.9, 10.77], [0.02, 3.08, 12.76], [1.58, 4.36, 12.75], [1.32, 4.31, 14.69], [8.69, 2.86, 14.82], [8.62, 2.99, 16.86], [1.46, 4.31, 16.78], [1.45, 7.25, 6.82], [0.0, 0.0, 6.57], [0.0, 5.79, 8.62], [1.45, 7.24, 8.73], [1.45, 7.25, 10.77], [-0.0, 5.8, 10.77], [8.68, 5.62, 12.76], [1.34, 7.25, 12.75], [1.61, 7.29, 14.68], [0.01, 5.83, 14.81], [0.18, 5.8, 16.79], [1.46, 7.3, 16.78], [4.35, 1.45, 6.82], [2.9, 2.9, 6.57], [2.9, 8.69, 8.62], [4.35, 1.45, 8.73], [4.35, 1.45, 10.77], [2.9, -0.0, 10.77], [2.91, 8.52, 12.75], [4.37, 1.33, 12.75], [4.32, 1.6, 14.69], [2.94, 0.04, 14.82], [3.0, 8.62, 16.86], [4.31, 1.46, 16.78], [4.35, 4.35, 6.82], [2.9, 5.8, 6.57], [2.9, 2.9, 8.62], [4.35, 4.35, 8.73], [4.35, 4.35, 10.77], [2.9, 2.9, 10.77], [3.09, 2.9, 12.75], [4.35, 4.45, 12.86], [4.37, 4.33, 14.99], [2.87, 2.93, 14.82], [2.99, 3.0, 16.86], [4.37, 4.37, 17.13], [4.35, 7.25, 6.82], [2.9, 0.0, 6.57], [2.9, 5.79, 8.62], [4.35, 7.24, 8.73], [4.35, 7.25, 10.77], [2.9, 5.8, 10.77], [2.93, 5.98, 12.76], [4.45, 7.27, 12.86], [4.33, 7.24, 15.0], [2.92, 5.77, 14.81], [2.75, 5.82, 16.78], [4.38, 7.24, 17.13], [7.25, 1.45, 6.82], [5.8, 2.9, 6.57], [5.8, 8.69, 8.62], [7.25, 1.45, 8.73], [7.25, 1.45, 10.77], [5.8, -0.0, 10.77], [5.99, 8.68, 12.76], [7.25, 1.57, 12.75], [7.3, 1.31, 14.68], [5.78, 8.69, 14.81], [5.82, 0.18, 16.79], [7.31, 1.46, 16.78], [7.25, 4.35, 6.82], [5.8, 5.8, 6.57], [5.8, 2.9, 8.62], [7.25, 4.35, 8.73], [7.25, 4.35, 10.77], [5.8, 2.9, 10.77], [5.62, 2.93, 12.77], [7.17, 4.32, 12.87], [7.29, 4.36, 15.0], [5.84, 2.91, 14.81], [5.8, 2.74, 16.78], [7.24, 4.37, 17.14], [7.25, 7.25, 6.82], [5.8, 0.0, 6.57], [5.8, 5.79, 8.62], [7.25, 7.24, 8.73], [7.25, 7.25, 10.77], [5.8, 5.8, 10.77], [5.85, 5.82, 12.71], [7.29, 7.17, 12.87], [7.26, 7.28, 15.02], [5.82, 5.8, 14.97], [5.81, 5.8, 17.0], [7.25, 7.24, 17.14], [5.8, 1.45, 29.43], [5.8, 7.97, 28.13], [5.8, 1.45, 26.5], [5.8, 7.97, 25.0], [5.8, 1.45, 23.43], [5.8, 7.99, 21.89], [5.8, 1.45, 20.28], [5.8, 7.75, 18.8], [1.46, 1.45, 29.43], [1.45, 7.97, 28.13], [1.45, 1.45, 26.5], [1.45, 7.97, 25.0], [1.45, 1.45, 23.44], [1.45, 7.97, 21.88], [1.45, 1.45, 20.33], [1.46, 7.92, 18.79], [3.63, 7.97, 29.43], [3.63, 5.8, 28.13], [3.63, 7.97, 26.5], [3.63, 5.8, 25.0], [3.62, 7.97, 23.45], [3.6, 5.8, 21.89], [3.59, 8.0, 20.39], [3.86, 5.8, 18.81], [5.8, 5.79, 29.43], [5.8, 3.62, 28.13], [5.8, 5.8, 26.5], [5.8, 3.62, 25.0], [5.8, 5.8, 23.48], [5.8, 3.6, 21.89], [5.8, 5.8, 20.54], [5.8, 3.86, 18.8], [7.98, 7.97, 29.43], [7.98, 5.8, 28.13], [7.97, 7.97, 26.5], [7.97, 5.8, 25.0], [7.97, 7.97, 23.45], [8.0, 5.8, 21.89], [8.01, 8.0, 20.39], [7.75, 5.8, 18.8], [1.46, 5.79, 29.43], [1.45, 3.62, 28.13], [1.45, 5.8, 26.5], [1.45, 3.62, 25.0], [1.45, 5.8, 23.43], [1.45, 3.63, 21.88], [1.45, 5.8, 20.28], [1.45, 3.67, 18.79], [3.63, 3.62, 29.43], [3.63, 1.45, 28.13], [3.63, 3.62, 26.5], [3.63, 1.45, 25.0], [3.62, 3.62, 23.45], [3.63, 1.45, 21.88], [3.59, 3.59, 20.39], [3.67, 1.46, 18.79], [7.98, 3.62, 29.43], [7.98, 1.45, 28.13], [7.97, 3.62, 26.5], [7.97, 1.45, 25.0], [7.97, 3.62, 23.45], [7.97, 1.45, 21.88], [8.01, 3.59, 20.39], [7.92, 1.45, 18.79]], "relaxed_positions_A": [[1.45, 1.45, 6.82], [0.0, 2.9, 6.57], [0.0, 8.69, 8.62], [1.45, 1.45, 8.73], [1.45, 1.45, 10.77], [0.0, 0.0, 10.77], [8.5, 0.01, 12.77], [1.45, 1.45, 12.73], [1.45, 1.45, 14.92], [0.02, 8.66, 14.82], [8.62, 8.61, 16.86], [1.44, 1.45, 16.73], [1.45, 4.35, 6.82], [0.0, 5.8, 6.57], [0.0, 2.9, 8.62], [1.45, 4.35, 8.73], [1.45, 4.35, 10.77], [0.0, 2.9, 10.77], [0.01, 3.1, 12.77], [1.59, 4.35, 12.73], [1.37, 4.3, 14.66], [8.67, 2.88, 14.82], [8.61, 2.97, 16.87], [1.45, 4.29, 16.81], [1.45, 7.25, 6.82], [0.0, 0.0, 6.57], [0.0, 5.79, 8.62], [1.45, 7.24, 8.73], [1.45, 7.25, 10.77], [0.0, 5.8, 10.77], [8.68, 5.57, 12.76], [1.31, 7.25, 12.73], [1.53, 7.29, 14.65], [0.0, 5.8, 14.81], [0.17, 5.8, 16.78], [1.45, 7.3, 16.81], [4.35, 1.45, 6.82], [2.9, 2.9, 6.57], [2.9, 8.69, 8.62], [4.35, 1.45, 8.73], [4.35, 1.45, 10.77], [2.9, 0.0, 10.77], [2.89, 8.5, 12.77], [4.35, 1.31, 12.73], [4.3, 1.53, 14.66], [2.93, 0.01, 14.83], [2.98, 8.62, 16.87], [4.29, 1.45, 16.81], [4.35, 4.35, 6.82], [2.9, 5.8, 6.57], [2.9, 2.9, 8.62], [4.35, 4.35, 8.73], [4.35, 4.35, 10.77], [2.9, 2.9, 10.77], [3.09, 2.89, 12.77], [4.31, 4.46, 12.85], [4.37, 4.35, 14.95], [2.88, 2.93, 14.83], [2.97, 2.98, 16.89], [4.36, 4.35, 17.13], [4.35, 7.25, 6.82], [2.9, 0.0, 6.57], [2.9, 5.79, 8.62], [4.35, 7.24, 8.73], [4.35, 7.25, 10.77], [2.9, 5.8, 10.77], [2.92, 6.02, 12.77], [4.46, 7.28, 12.86], [4.35, 7.23, 14.97], [2.89, 5.79, 14.8], [2.73, 5.8, 16.77], [4.36, 7.24, 17.14], [7.25, 1.45, 6.82], [5.8, 2.9, 6.57], [5.8, 8.69, 8.62], [7.25, 1.45, 8.73], [7.25, 1.45, 10.77], [5.8, 0.0, 10.77], [6.02, 8.68, 12.77], [7.25, 1.59, 12.73], [7.3, 1.36, 14.65], [5.79, 8.7, 14.81], [5.8, 0.17, 16.77], [7.31, 1.44, 16.81], [7.25, 4.35, 6.82], [5.8, 5.8, 6.57], [5.8, 2.9, 8.62], [7.25, 4.35, 8.73], [7.25, 4.35, 10.77], [5.8, 2.9, 10.77], [5.57, 2.92, 12.77], [7.14, 4.31, 12.86], [7.24, 4.36, 14.99], [5.81, 2.89, 14.81], [5.8, 2.72, 16.77], [7.23, 4.35, 17.14], [7.25, 7.25, 6.82], [5.8, 0.0, 6.57], [5.8, 5.79, 8.62], [7.25, 7.24, 8.73], [7.25, 7.25, 10.77], [5.8, 5.8, 10.77], [5.8, 5.79, 12.74], [7.28, 7.13, 12.86], [7.23, 7.24, 14.98], [5.8, 5.8, 15.01], [5.79, 5.79, 17.05], [7.24, 7.23, 17.14], [5.79, 1.44, 29.5], [5.79, 7.97, 28.21], [5.79, 1.45, 26.57], [5.79, 7.97, 25.07], [5.78, 1.44, 23.49], [5.79, 7.99, 21.95], [5.78, 1.44, 20.34], [5.79, 7.72, 18.85], [1.44, 1.44, 29.5], [1.44, 7.97, 28.21], [1.44, 1.45, 26.57], [1.44, 7.97, 25.07], [1.44, 1.45, 23.49], [1.44, 7.97, 21.93], [1.44, 1.44, 20.38], [1.44, 7.92, 18.83], [3.61, 7.96, 29.5], [3.61, 5.79, 28.21], [3.61, 7.97, 26.57], [3.61, 5.79, 25.07], [3.61, 7.97, 23.51], [3.59, 5.79, 21.95], [3.59, 7.99, 20.44], [3.85, 5.8, 18.86], [5.79, 5.79, 29.5], [5.79, 3.62, 28.21], [5.79, 5.79, 26.57], [5.79, 3.62, 25.07], [5.79, 5.79, 23.55], [5.78, 3.6, 21.95], [5.78, 5.79, 20.61], [5.77, 3.86, 18.85], [7.96, 7.96, 29.5], [7.96, 5.79, 28.21], [7.96, 7.97, 26.57], [7.96, 5.79, 25.07], [7.96, 7.97, 23.51], [7.98, 5.79, 21.95], [7.98, 7.99, 20.44], [7.72, 5.78, 18.85], [1.44, 5.79, 29.5], [1.44, 3.62, 28.21], [1.44, 5.79, 26.57], [1.44, 3.62, 25.07], [1.44, 5.79, 23.49], [1.44, 3.61, 21.93], [1.44, 5.79, 20.34], [1.44, 3.67, 18.83], [3.61, 3.61, 29.5], [3.61, 1.44, 28.21], [3.61, 3.62, 26.57], [3.61, 1.45, 25.07], [3.61, 3.62, 23.51], [3.6, 1.44, 21.93], [3.59, 3.6, 20.45], [3.66, 1.44, 18.83], [7.96, 3.61, 29.5], [7.96, 1.44, 28.21], [7.96, 3.62, 26.57], [7.96, 1.45, 25.07], [7.96, 3.62, 23.51], [7.96, 1.44, 21.93], [7.98, 3.59, 20.44], [7.91, 1.45, 18.84]], "largest_force_eV_per_A": 0.077}, "run_times": ["structure search with the learned potential PET-MAD and D3 (172 atoms): 398 s on 16 vCPUs (AMD EPYC).", "r²SCAN+rVV10 relaxation of a slab in our DFT code, 5 runs (64 to 172 atoms): 53 to 1,290 s each on 16 vCPUs (AMD EPYC).", "r²SCAN+rVV10 single point of a slab in our DFT code, 5 runs (64 to 172 atoms): 44 to 376 s each on 16 vCPUs (AMD EPYC)."]}